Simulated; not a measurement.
{"material": "amorphous SiO₂/largely crystalline HfO₂ with an oxide layer of 50% Al and 50% W", "family": "dipole layers between amorphous silica and largely crystalline hafnia", "design": {"dopant": "Al", "codopant": "W", "share": 50}, "added_cations_1e14_per_cm2": {"Al": 3.63, "W": 3.63}, "method": "Learned potentials made this structure. NEP89 quenched the two films, and PET-MAD relaxed them, and then, with every mass set to 25 u, melted the middle of the stack at 5000 K, held it at 3200 K for 4.5 ps, cooled it to 1400 K in 9 ps and then to 100 K, and relaxed it. r²SCAN at 500 eV (PAW, Γ point, dipole correction) then relaxed it for up to 12 steps, towards 0.12 eV/Å. Atoms tagged 0 stayed where the potentials put them, and those tagged 2 moved as one body. The undoped stacks' and crystalline oxides' values were calculated beforehand in the DFT code, with the same PAW files. A threshold shift is the vacuum step of a blank, which is the same stack with a layer of HfO₂, less this stack's.", "check_against_measurements": "This method missed its check: for six elements, differences between mean shifts were 0.32 V off, where 0.25 was allowed and predicting no change gives 0.44. That supports a large change's direction, and not its size. The other quantities are unchecked. Measured with Al alone, in other stacks: +40 mV for each 10¹⁴/cm² (Suarez-Segovia et al., IEEE Electron Device Letters), and +0.12 V for 0.56 nm of its oxide (Zheng et al., IEEE Transactions on Electron Devices, 2022). No measured shift was compared for W.", "limits": "There is no silicon channel, gate metal or fixed charge, and the layer was put at the interface by hand. The potentials have no explicit long-range electrostatics. PET-MAD's energies favour large dipoles more than r²SCAN's do, so it probably exaggerates differences between layers. The slab's free faces can set its gap. The melt's height is fixed by an assumed volume for each oxide, which the added thickness mostly repeats.", "note": "This is one small glass. Its step scatters from glass to glass by 0.6 to 1.2 V, depending on the layer, so only the mean of many is a prediction. A state's shares are as the DFT code divides it among the atoms, and another division would give other shares.", "zero_of_the_shifts": "The blank only adds HfO₂ to HfO₂, which should shift nothing, yet its vacuum step lies 0.26 ± 0.05 V from that of the stack with no layer, for an unknown cause. So the zero of these shifts is unsure by about that much, and those from the blank were mostly more negative than the measured ones.", "threshold_shift_of_all_cells_V": {"mean": 0.095, "standard_error": 0.073, "cells": 124, "mean_from_the_stack_with_no_layer": 0.362}, "r2SCAN": {"vacuum_step_hafnia_less_silica_eV": -1.506, "slab_gap_eV": 3.093, "highest_filled_state_shares": {"O": 0.95, "Si": 0.0, "Hf": 0.05, "W": 0.0, "Al": 0.0}, "lowest_empty_state_shares": {"O": 0.38, "Si": 0.02, "Hf": 0.01, "W": 0.57, "Al": 0.02}, "threshold_shift_V": 0.045, "largest_force_left_eV_per_angstrom": 0.533, "dopants": {"Al": {"effective_coordination_number": 4.14, "oxygen_bond_angstrom": 1.804, "share_of_its_oxygens_on_Si": 0.4, "share_of_its_oxygens_on_Hf": 0.2}, "W": {"effective_coordination_number": 4.32, "oxygen_bond_angstrom": 1.82, "share_of_its_oxygens_on_Si": 0.16, "share_of_its_oxygens_on_Hf": 0.58}}, "Si_O_Si_bridges": 42, "oxygens_on_one_Si": 12, "O_O_bonds": 0}, "structure_from_the_learned_potentials": {"cell_angstrom": [10.5, 10.5, 30.0], "elements": "O Si O O O O O O O O O O O Si Si Si O O Si Si O O O O Si Si O Si Si O Si O Si O O O O Si O Si Si O O O Si O O O O O Si O O O O O O O Si O Si O Si O O Si Si Si Si O O O Hf O O Hf Hf O O O O O O O O O O O O Hf O O O Hf O Hf O O O O O O Hf O Hf O O Hf Hf Hf O O Hf O O O Hf Hf O O O O Hf O Hf Hf O Hf O Hf O Hf O O Hf Hf O O O Hf O O O Hf O W O O O O O O O O W O W O O O O Al W Al O Al Al O O O", "tags": "01100111000100001100110111110001100100111000001010010110000111100011001111121122222111212221111211212221112211212222112211212122112221122211121211111111111111111111111111", "positions_angstrom": [[9.02, 7.674, 6.309], [0.972, 9.999, 11.553], [5.008, 5.928, 12.994], [6.569, 7.898, 8.919], [5.704, 0.952, 7.96], [9.711, 2.222, 13.244], [7.98, 9.002, 10.827], [1.795, 4.928, 10.148], [7.184, 9.766, 6.371], [5.627, 4.313, 5.743], [6.888, 3.154, 7.627], [0.68, 2.086, 18.196], [9.786, 10.264, 6.268], [10.114, 6.482, 6.647], [3.222, 9.884, 6.589], [6.782, 3.162, 5.999], [0.638, 8.95, 12.718], [9.878, 6.823, 13.553], [4.653, 4.762, 7.008], [9.652, 3.538, 6.283], [5.651, 5.769, 10.516], [1.755, 0.687, 12.325], [3.261, 10.345, 8.141], [5.859, 2.45, 10.036], [6.439, 8.798, 10.374], [2.073, 6.526, 10.144], [2.867, 1.559, 10.075], [0.786, 7.34, 12.752], [9.175, 4.836, 8.905], [6.327, 1.685, 5.509], [5.993, 0.391, 6.436], [8.038, 0.941, 9.796], [2.273, 2.025, 11.544], [0.166, 2.249, 6.142], [3.303, 5.57, 6.584], [1.904, 9.649, 10.253], [5.41, 5.811, 7.974], [2.508, 6.942, 7.001], [3.375, 6.892, 11.023], [4.856, 6.65, 11.59], [8.837, 10.012, 9.87], [2.224, 7.022, 8.593], [3.272, 8.268, 6.508], [9.987, 6.098, 8.239], [8.67, 9.215, 6.799], [1.891, 0.118, 5.968], [10.105, 10.39, 10.774], [4.352, 3.371, 7.845], [3.134, 2.961, 12.512], [10.084, 5.055, 5.836], [0.534, 0.724, 6.671], [9.676, 4.453, 10.359], [1.067, 7.062, 6.289], [6.986, 1.414, 12.206], [8.029, 6.139, 19.12], [8.748, 9.251, 8.421], [8.274, 3.358, 5.427], [9.363, 3.619, 7.866], [5.638, 2.512, 8.434], [3.557, 5.088, 14.906], [6.646, 1.151, 10.605], [5.624, 8.075, 11.559], [0.608, 4.259, 11.052], [4.597, 10.316, 5.869], [0.81, 0.624, 8.3], [6.348, 6.304, 9.174], [5.106, 5.717, 14.594], [7.03, 6.399, 17.856], [2.168, 0.381, 9.19], [7.698, 5.417, 9.169], [5.785, 10.29, 10.376], [0.859, 7.044, 11.137], [9.169, 7.684, 19.925], [2.388, 4.76, 18.855], [7.188, 4.221, 20.849], [1.931, 0.795, 24.14], [1.802, 9.46, 20.294], [3.209, 2.269, 17.593], [3.68, 7.194, 24.572], [3.68, 10.001, 24.512], [7.179, 10.002, 24.52], [7.182, 1.944, 24.57], [3.681, 4.751, 24.518], [8.045, 3.616, 17.949], [0.648, 3.572, 20.567], [3.51, 3.566, 20.974], [8.921, 4.798, 22.564], [0.495, 4.738, 12.58], [8.93, 7.519, 22.756], [8.93, 0.797, 24.142], [5.429, 10.046, 22.559], [7.714, 2.382, 15.059], [10.225, 5.907, 20.267], [4.837, 10.288, 20.034], [3.12, 7.199, 16.689], [1.931, 6.046, 24.144], [4.514, 8.672, 18.557], [6.482, 10.025, 16.032], [8.92, 10.046, 22.558], [6.539, 0.835, 20.461], [7.178, 4.753, 24.526], [5.43, 4.797, 22.563], [5.432, 0.796, 24.144], [1.522, 9.938, 18.264], [8.495, 0.332, 20.646], [3.642, 8.921, 20.964], [3.68, 1.942, 24.57], [0.181, 3.382, 23.044], [3.569, 6.896, 18.626], [1.712, 5.538, 20.581], [1.928, 4.793, 22.562], [0.14, 8.549, 21.021], [3.682, 8.631, 23.041], [1.931, 2.267, 22.753], [5.431, 7.518, 22.759], [1.928, 10.042, 22.557], [5.08, 8.715, 16.528], [8.933, 4.24, 19.851], [0.178, 10.001, 24.51], [0.182, 7.194, 24.57], [4.098, 2.294, 15.035], [1.888, 7.472, 19.537], [0.181, 8.63, 23.04], [8.403, 0.389, 18.43], [7.181, 3.387, 23.047], [2.342, 2.774, 19.463], [7.182, 7.195, 24.573], [3.681, 3.382, 23.044], [9.959, 0.156, 16.454], [8.244, 9.5, 16.738], [0.182, 1.942, 24.569], [8.929, 6.048, 24.147], [5.433, 2.269, 22.758], [10.496, 0.327, 20.098], [5.242, 4.675, 20.403], [5.432, 6.047, 24.148], [8.931, 2.27, 22.756], [0.18, 4.752, 24.515], [3.841, 6.136, 20.528], [6.835, 2.093, 18.739], [5.266, 3.13, 19.251], [1.931, 7.516, 22.755], [0.56, 6.247, 15.961], [7.18, 8.636, 23.044], [6.139, 4.6, 15.026], [0.042, 0.436, 18.146], [9.169, 4.513, 14.828], [9.511, 8.648, 18.289], [1.968, 6.975, 13.764], [7.694, 8.843, 20.715], [0.878, 2.687, 11.062], [8.495, 10.338, 14.219], [3.863, 10.329, 16.168], [5.562, 5.861, 18.4], [9.448, 6.312, 15.25], [7.837, 5.714, 16.554], [4.449, 1.505, 16.616], [6.883, 7.989, 17.532], [3.092, 0.806, 20.027], [6.057, 2.526, 16.805], [8.608, 2.281, 20.069], [3.005, 3.428, 14.211], [8.171, 1.428, 13.657], [0.021, 3.694, 13.896], [5.308, 7.182, 15.261], [2.337, 6.373, 15.35], [7.282, 3.848, 16.158], [1.409, 3.452, 14.836], [8.767, 7.928, 15.623], [5.343, 0.629, 18.223]]}, "structure_after_r2SCAN": {"cell_angstrom": [10.5, 10.5, 30.0], "elements": "O Si O O O O O O O O O O O Si Si Si O O Si Si O O O O Si Si O Si Si O Si O Si O O O O Si O Si Si O O O Si O O O O O Si O O O O O O O Si O Si O Si O O Si Si Si Si O O O Hf O O Hf Hf O O O O O O O O O O O O Hf O O O Hf O Hf O O O O O O Hf O Hf O O Hf Hf Hf O O Hf O O O Hf Hf O O O O Hf O Hf Hf O Hf O Hf O Hf O O Hf Hf O O O Hf O O O Hf O W O O O O O O O O W O W O O O O Al W Al O Al Al O O O", "tags": "01100111000100001100110111110001100100111000001010010110000111100011001111121122222111212221111211212221112211212222112211212122112221122211121211111111111111111111111111", "positions_angstrom": [[9.02, 7.674, 6.309], [0.959, 9.994, 11.546], [4.862, 5.829, 12.88], [6.569, 7.898, 8.919], [5.704, 0.952, 7.96], [9.746, 2.114, 13.333], [7.954, 9.008, 10.833], [1.746, 4.919, 10.184], [7.184, 9.766, 6.371], [5.627, 4.313, 5.743], [6.888, 3.154, 7.627], [0.701, 2.329, 17.92], [9.786, 10.264, 6.268], [10.114, 6.482, 6.647], [3.222, 9.884, 6.589], [6.782, 3.162, 5.999], [0.629, 8.934, 12.702], [9.753, 6.84, 13.494], [4.653, 4.762, 7.008], [9.652, 3.538, 6.283], [5.6, 5.755, 10.477], [1.737, 0.689, 12.307], [3.261, 10.345, 8.141], [5.852, 2.449, 10.031], [6.417, 8.787, 10.374], [2.009, 6.517, 10.129], [2.853, 1.567, 10.061], [0.679, 7.318, 12.692], [9.175, 4.836, 8.905], [6.327, 1.685, 5.509], [5.993, 0.391, 6.436], [8.022, 0.923, 9.753], [2.214, 2.028, 11.507], [0.166, 2.249, 6.142], [3.303, 5.57, 6.584], [1.886, 9.651, 10.246], [5.41, 5.811, 7.974], [2.508, 6.942, 7.001], [3.307, 6.937, 10.986], [4.784, 6.637, 11.529], [8.823, 10.0, 9.866], [2.224, 7.022, 8.593], [3.272, 8.268, 6.508], [9.987, 6.098, 8.239], [8.67, 9.215, 6.799], [1.891, 0.118, 5.968], [10.075, 10.376, 10.792], [4.352, 3.371, 7.845], [3.039, 3.022, 12.432], [10.084, 5.055, 5.836], [0.534, 0.724, 6.671], [9.635, 4.451, 10.364], [1.067, 7.062, 6.289], [7.013, 1.393, 12.145], [7.599, 6.296, 19.014], [8.748, 9.251, 8.421], [8.274, 3.358, 5.427], [9.363, 3.619, 7.866], [5.638, 2.512, 8.434], [3.51, 5.036, 14.868], [6.634, 1.135, 10.558], [5.599, 8.04, 11.544], [0.551, 4.222, 11.069], [4.597, 10.316, 5.869], [0.81, 0.624, 8.3], [6.348, 6.304, 9.174], [5.022, 5.69, 14.474], [6.731, 6.537, 17.65], [2.168, 0.381, 9.19], [7.698, 5.417, 9.169], [5.761, 10.277, 10.372], [0.753, 7.033, 11.078], [8.731, 7.843, 19.775], [2.108, 4.896, 18.52], [6.706, 4.114, 20.497], [1.506, 0.968, 23.842], [1.458, 9.635, 20.024], [3.224, 2.13, 17.059], [3.255, 7.366, 24.274], [3.255, 10.173, 24.215], [6.754, 10.175, 24.222], [6.757, 2.117, 24.273], [3.256, 4.924, 24.22], [7.864, 3.778, 17.822], [0.018, 3.843, 20.487], [3.097, 3.752, 20.672], [8.496, 4.971, 22.266], [0.378, 4.666, 12.598], [8.505, 7.692, 22.459], [8.505, 0.97, 23.845], [5.004, 10.219, 22.261], [7.586, 2.433, 14.857], [9.889, 6.158, 19.982], [4.626, 10.367, 19.842], [2.994, 7.266, 16.443], [1.506, 6.218, 23.847], [4.235, 8.766, 18.314], [6.103, 10.309, 15.941], [8.495, 10.219, 22.26], [6.257, 1.045, 20.325], [6.754, 4.926, 24.228], [5.005, 4.97, 22.265], [5.007, 0.969, 23.846], [1.242, 10.126, 17.983], [8.187, 0.448, 20.311], [3.269, 9.064, 20.691], [3.256, 2.114, 24.272], [-0.244, 3.555, 22.747], [3.185, 7.068, 18.456], [1.305, 5.532, 20.268], [1.503, 4.966, 22.264], [-0.303, 8.84, 20.724], [3.258, 8.804, 22.744], [1.506, 2.44, 22.455], [5.006, 7.691, 22.461], [1.503, 10.215, 22.259], [4.75, 8.675, 16.294], [8.629, 4.396, 19.747], [-0.246, 10.174, 24.212], [-0.243, 7.366, 24.272], [4.255, 2.218, 14.679], [1.503, 7.653, 19.278], [-0.244, 8.803, 22.742], [7.994, 0.641, 18.164], [6.756, 3.56, 22.749], [2.634, 2.833, 18.844], [6.757, 7.368, 24.275], [3.256, 3.555, 22.746], [9.676, 0.439, 16.31], [7.989, 9.709, 16.58], [-0.242, 2.115, 24.271], [8.504, 6.22, 23.85], [5.008, 2.442, 22.46], [10.248, 0.616, 19.81], [4.831, 4.851, 20.118], [5.007, 6.219, 23.85], [8.506, 2.443, 22.458], [-0.245, 4.924, 24.218], [3.446, 6.287, 20.317], [6.532, 2.32, 18.643], [4.691, 3.301, 18.875], [1.506, 7.689, 22.457], [0.466, 6.249, 15.872], [6.755, 8.809, 22.746], [6.113, 4.633, 14.882], [-0.12, 0.767, 17.936], [9.117, 4.512, 14.885], [9.078, 8.909, 18.208], [1.873, 6.86, 13.64], [7.158, 8.988, 20.483], [0.804, 2.646, 11.008], [8.252, 10.282, 14.309], [3.641, 10.262, 15.778], [5.249, 5.995, 18.159], [9.331, 6.383, 15.213], [7.668, 5.849, 16.436], [4.585, 1.306, 16.195], [6.613, 8.117, 17.246], [2.887, 0.935, 19.729], [6.02, 2.557, 16.635], [8.344, 2.384, 19.856], [2.998, 3.383, 14.15], [8.146, 1.37, 13.614], [-0.034, 3.657, 13.962], [5.201, 7.184, 15.05], [2.22, 6.272, 15.217], [7.24, 3.911, 16.03], [1.415, 3.44, 14.826], [8.815, 8.026, 15.674], [5.137, 0.754, 18.11]]}, "run_times": ["melt and quench of 2 cells with the learned potential PET-MAD, 64 runs (170 atoms): 2,884 to 5,459 s each on 4 vCPUs (AMD EPYC).", "r²SCAN relaxation, 127 runs (170 atoms): 126 to 1,342 s each on 16 vCPUs (AMD EPYC, Intel Xeon).", "HSE06 single point, 4 runs (170 atoms): 478 to 1,537 s each on 16 vCPUs (AMD EPYC, Intel Xeon)."]}